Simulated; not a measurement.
{"formula": "HfCoRhCu", "space_group": "Pmmm", "property": "magnetic moments under pressure", "method": {"name": "r²SCAN, from cells of slightly less and more volume with the shape and atoms relaxed, at 0 K", "program": "dft", "known_error": "In our tests of r²SCAN on three strongly magnetic metals, the net moment's fall with pressure was within 12% of the measured one in two of them, but three times too small in YFe₂, and in 29 crystals whose d ln m/d ln V was 1 or more, another meta-GGA found no magnetic order in half, and typically differed by a factor of two in the rest."}, "notes": ["The values leave out spin–orbit coupling.", "The remaining notes are on the crystal's structure and ground state.", "r²SCAN puts the magnetic metals Cr, Fe and Co too low in energy beside many of their compounds, so one that has been made can seem unstable, most of all where that element is among its competing phases.", "r²SCAN can give a metal moments that are too large, or that the real one lacks, and can choose the wrong order."], "structure": {"cell": {"a": 3.635, "b": 3.903, "c": 3.904}, "sites": [["Hf", "1a", 0, 0, 0], ["Co", "1f", 0.5, 0.5, 0], ["Rh", "1d", 0.5, 0, 0.5], ["Cu", "1g", 0, 0.5, 0.5]], "relaxed_in": "r²SCAN", "starting_structure": "a calculated one from the Alexandria database"}, "values": {"log_moment_slope_with_log_volume": 1.92, "hydrostatic_bulk_modulus_GPa": 185}, "ground_state": {"method": "r²SCAN", "program": "dft", "energy_above_hull_meV_per_atom": 86, "magnetic_order": "ferromagnetic"}, "notes_on_the_results": {"notes": ["With 2% less and more volume (steps of 0.02 in ln V), and the shape and atoms relaxed, in the same magnetic order, the pressure changes by +3.89 and −3.51 GPa, which is a bulk modulus of 185 GPa. Each 1% of volume changes a by 0.34%, b by 0.38% and c by 0.28%.", "The integral of the spin density's size, which is 0.46 μB per atom, changes by −3.69% when squeezed and by +3.99% when stretched, so d ln m/d ln V is 1.92. The net moment changes by −0.011 and +0.015 μB per formula unit."]}, "run_times": {"this_property": ["r²SCAN relaxation in a fixed cell, 6 runs (4 atoms, 3,744 k-points, spin-polarised, 1 step): 28 to 56 s each on 16 vCPUs (Intel Xeon), summing to 4.0 min."]}}